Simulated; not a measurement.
{"subject": "Diffusion of one Y adatom on Ir(110)", "series": ["Adatoms on Ir(110), in which the adatom changes", "Y adatoms on metals' fcc (110) faces, in which the substrate's metal changes"], "substrate": "The cell has Ir₈₄ and one adatom, in 10.83 × 11.49 Å at 90°, and is 23.6 Å high. It was cut from the fcc crystal (a = 3.830 Å in PBEsol), with close-packed rows along x, and its lowest 36 atoms are held. The clean slab was relaxed in each semilocal method, also from one random shake, which found nothing lower by over 0.02 eV. No other reconstruction was tried, whatever the real face does.", "method": {"PBEsol": "Plane-wave PAW in the DFT code, with a cutoff of 420 eV (the middle of a smooth one), 3 × 3 k-points centred on Γ, Gaussian smearing of 0.15 eV extrapolated to zero, and a dipole correction. Sites and saddles were run without spin, unless a test of each found a lower magnetic state. Each site and saddle is converged to 0.03 eV/Å on DFT's own forces, and each saddle's DFT curvature along its path is negative or nearly zero, unless a doubt says otherwise. Forces had an SCF tolerance of 1e-6 eV an atom, which is looser than the default. Each energy had the default, and the program's search for lower electronic states. In a magnetic slab that search keeps the order of the slab's moments.", "r²SCAN+rVV10": "Converged in the same way at its own lattice constant (+0.1%), with a cutoff of 570 eV. Its points began at PBEsol's, and it had no search of its own for other sites or paths.", "RPBE": "Converged in the same way at its own lattice constant (+1.5%), with a cutoff of 420 eV. Its points began at PBEsol's, and it had no search of its own for other sites or paths.", "search": "The learned potential PET-MAD-S v1.6.0, corrected to this case's 22 PBEsol points, proposed the structures. From 9 unlike places it found 1 site and traced 2 paths between sites, and 2 exchanges with one surface atom, of which DFT followed the lowest if it came within about 0.6 eV of the hops. Every energy here is DFT's, but which sites a saddle joins, and the stability of each point in other directions, rest on that corrected potential.", "left_out": "The energies have no zero-point or thermal part, and no spin–orbit coupling. The cell is neutral, and the surface has no defects but those named."}, "known_errors": ["Against 87 measured barriers on flat faces, mostly of metals, r²SCAN+rVV10's median error is 26% (0.08 eV), more often too high than too low, which misses our mark of 20%. Between cases that share an adatom or a substrate and differ by over 0.1 eV, it has the right order in 169 of 186 pairs, with a mean error of 47% of the mean difference. The measurements have errors too, and those of different laboratories sometimes differ severalfold. On the 67 that all three have, the median errors are 25% in r²SCAN+rVV10, 26% in PBEsol and 19% in RPBE.", "Against 26 measured adsorption energies of metal atoms, nearly all on metals, r²SCAN+rVV10's median error is 26% (0.53 eV; always guessing the measured median gives 15%), and it binds too strongly in 21. That misses our mark of 10%.", "A harder search from other starts, begun on another potential, was made for 24 random cases of this sort. It changed none of 31 barriers by over 0.03 eV, and 2 more had a value in only one of the searches. Rearranged structures are only met by chance, and it met one over 0.1 eV below the usual search's lowest in 1 of those cases. In one its lowest site was 1.6 eV (20%) higher.", "In 15 random cases on flat metals, two more layers with a finer k-mesh and more vacuum changed barriers by a mean of 0.01 eV (2% of their mean size) and at most 0.03 eV, and adsorption energies by a mean of 0.04 eV (1% or less of their mean size) and at most 0.14 eV. In 1 case the larger cell gave no barrier. In one more the two cells' lowest sites were unlike structures, 2.8 eV apart.", "In 11 random cases on flat metals, a wider cell changed barriers by a mean of 0.01 eV (3% of their mean size) and at most 0.07 eV, and adsorption energies by a mean of 0.04 eV (1% of their mean size) and at most 0.11 eV. In one more the two cells' lowest sites were unlike structures, 1.1 eV apart."], "meanings": "An adsorption energy is from the clean slab and the free atom, and is negative where the atom binds. A barrier for hopping is the highest saddle on the lowest route that was found from the adatom's lowest site to a copy of it, less that site's energy. A structure counts as rearranged, and not as a site, if an atom of the slab has left its place, or if the adatom lies over 2 Å below where it would touch the slab from above (by covalent radii). In an exchange the adatom takes a surface atom's place, and that atom becomes the adatom. Its barrier also counts from the lowest site.", "doubts": ["Some of these results are doubtful; see the notes after them."], "energies_eV": {"barrier for hopping, in the easiest direction": {"PBEsol": 0.259, "r²SCAN+rVV10": 0.248, "RPBE": 0.239}, "barrier for hopping, in any other direction": {"PBEsol": 1.443, "r²SCAN+rVV10": 1.439, "RPBE": 1.282}, "barrier for exchange with a surface atom": {"PBEsol": 1.087, "r²SCAN+rVV10": 1.014, "RPBE": 0.946}, "adsorption energy": {"PBEsol": -7.667, "r²SCAN+rVV10": -7.535, "RPBE": -6.515}}, "agreement_between_methods": ["The barrier for hopping spans 0.020 eV among these 3 methods, or 8% of their mean size.", "The adsorption energy spans 1.152 eV among these 3 methods, or 16% of their mean size.", "Of the easiest hop and exchange, the easiest hop is lower in PBEsol, r²SCAN+rVV10 and RPBE.", "They agree on the sign of each energy that more than one of them gives."], "rates_per_second": {"about": "At 25, 100, 250 and 400 °C, for crossing one copy of that saddle from the site that its barrier counts from, by transition-state theory with no tunnelling or recrossing. Every method takes PBEsol's prefactors, which treat the adatom alone, on a held slab, as a quantum harmonic oscillator. The prefactors haven't been checked against measurements, and an error of 0.1 eV in a barrier changes a rate 49-fold at 25 °C and 5.6-fold at 400 °C.", "hopping, in the easiest direction": {"prefactor": "1.4e12, 1.4e12, 1.4e12, 1.4e12 (from vibrations of 1.8, 3.4 and 5.6 THz at the site, and 4.3 and 5.5 THz across the saddle)", "PBEsol": "6.1e7, 4.6e8, 4.6e9, 1.7e10", "r²SCAN+rVV10": "9.3e7, 6.5e8, 5.9e9, 2.0e10", "RPBE": "1.3e8, 8.6e8, 7.2e9, 2.4e10", "fastest_over_slowest": "2.2, 1.9, 1.6, 1.4"}, "hopping, in any other direction": {"prefactor": "1.9e12, 1.9e12, 1.9e12, 1.9e12 (from vibrations of 1.8, 3.4 and 5.6 THz at the site, and 2.9 and 6.3 THz across the saddle)", "PBEsol": "7.7e-13, 6.1e-8, 2.4e-2, 3.0e1", "r²SCAN+rVV10": "9.0e-13, 7.0e-8, 2.6e-2, 3.2e1", "RPBE": "4.0e-10, 9.2e-6, 8.5e-1, 4.8e2", "fastest_over_slowest": "5.3e2, 1.5e2, 36, 16"}, "exchange with a surface atom": {"prefactor": "1.4e12, 1.4e12, 1.4e12, 1.4e12 (assumed to be that for hopping in the easiest direction, so these rates may be tenfold off or more)", "PBEsol": "6.1e-7, 3.0e-3, 4.9e1, 1.1e4", "r²SCAN+rVV10": "1.0e-5, 2.9e-2, 2.5e2, 3.7e4", "RPBE": "1.5e-4, 2.4e-1, 1.1e3, 1.2e5", "fastest_over_slowest": "2.4e2, 80, 23, 11"}}, "routes_in_PBEsol": {"barrier for hopping, in the easiest direction": "The route runs along the close-packed rows. On the corrected potential the route has 1 move, of 2.7 Å, and advances by (2.7, 0.0) Å.", "barrier for hopping, in any other direction": "The route runs across the close-packed rows. On the corrected potential the route has 1 move, of 3.8 Å, and advances by (0.0, 3.8) Å.", "barrier for exchange with a surface atom": "On the corrected potential the Ir atom that is pushed out ends 4.9 Å from where the adatom was, across the close-packed rows."}, "sites_and_saddles_in_PBEsol": {"lowest site": {"place": "a hollow of the trough", "nearest_neighbours_A": "1 Ir at 2.80, 4 Ir at 2.85", "height_over_the_clean_slab's_outermost_atom_A": 1.61, "most_displaced_atom_of_the_slab": "Ir, by 0.04 Å", "adatom's_Bader_charge_e": 1.53, "adatom's_Hirshfeld_moment_muB": 0.0, "change_in_the_work_function_eV": -0.99, "atoms_around_the_adatom_A": "Y 0.00 0.00 0.00; Ir 0.00 0.00 -2.80; Ir -1.37 1.94 -1.58; Ir -1.37 -1.94 -1.58; Ir 1.37 1.94 -1.58; Ir 1.37 -1.94 -1.58; Ir -2.70 0.00 -2.74; Ir 2.71 0.00 -2.74"}, "saddle of the hop in the easiest direction": {"energy_over_the_lowest_site_eV": 0.259, "place": "a long bridge, in the trough", "nearest_neighbours_A": "2 Ir at 2.59, 1 Ir at 3.11", "height_over_the_clean_slab's_outermost_atom_A": 1.64, "most_displaced_atom_of_the_slab": "Ir, by 0.09 Å", "adatom's_Bader_charge_e": 1.52, "adatom's_Hirshfeld_moment_muB": 0.0, "change_in_the_work_function_eV": -1.06, "adatom's_rough_share_of_the_motion_along_the_path": 0.99, "atoms_around_the_adatom_A": "Y 0.00 0.00 0.00; Ir 0.00 2.01 -1.64; Ir 0.00 -2.01 -1.64; Ir -1.36 0.00 -2.80; Ir 1.36 0.00 -2.80; Ir -2.71 1.93 -1.61; Ir -2.71 -1.93 -1.61; Ir 2.71 1.93 -1.61; Ir 2.71 -1.93 -1.61"}, "saddle of the hop in another direction": {"energy_over_the_lowest_site_eV": 1.443, "place": "a short bridge, on a row", "nearest_neighbours_A": "2 Ir at 2.52", "height_over_the_clean_slab's_outermost_atom_A": 2.11, "most_displaced_atom_of_the_slab": "Ir, by 0.10 Å", "adatom's_Bader_charge_e": 1.36, "adatom's_Hirshfeld_moment_muB": 0.0, "change_in_the_work_function_eV": -1.33, "adatom's_rough_share_of_the_motion_along_the_path": 0.99, "atoms_around_the_adatom_A": "Y 0.00 0.00 0.00; Ir 1.44 0.00 -2.07; Ir -1.44 0.00 -2.07; Ir 0.00 -1.90 -3.28; Ir 0.00 1.90 -3.28; Ir 1.35 -3.83 -2.10; Ir -1.35 -3.83 -2.10; Ir 1.35 3.83 -2.10; Ir -1.35 3.83 -2.10; Ir -4.07 0.00 -2.11; Ir 4.07 0.00 -2.11"}, "saddle of the exchange": {"energy_over_the_lowest_site_eV": 1.087, "nearest_neighbours_A": "1 Ir at 2.66, 1 Ir at 2.71, 2 Ir at 2.88", "height_over_the_clean_slab's_outermost_atom_A": 1.3, "most_displaced_atom_of_the_slab": "Ir, by 1.23 Å, with its neighbours 1 Ir at 2.52, 1 Ir at 2.53, 1 Y at 2.66 Å", "adatom's_Bader_charge_e": 1.57, "adatom's_Hirshfeld_moment_muB": 0.0, "change_in_the_work_function_eV": -0.67, "adatom's_rough_share_of_the_motion_along_the_path": 0.22, "atoms_around_the_adatom_A": "Y 0.00 0.00 0.00; Ir 0.01 -2.57 -0.68; Ir 0.00 2.38 -1.30; Ir -1.36 0.40 -2.51; Ir 1.36 0.40 -2.51; Ir -2.56 -1.55 -1.25; Ir 2.55 -1.55 -1.25; Ir -2.70 2.32 -1.27; Ir 2.70 2.32 -1.27; Ir 0.00 -1.50 -3.89"}, "end of the exchange": {"nearest_neighbours_A": "1 Ir at 2.79, 1 Ir at 2.83, 1 Ir at 2.90, 1 Ir at 2.97, 2 Ir at 2.98, 1 Ir at 3.07, 1 Ir at 3.24", "height_over_the_clean_slab's_outermost_atom_A": 0.67, "most_displaced_atom_of_the_slab": "Ir, by 2.91 Å, with its neighbours 1 Ir at 2.49, 1 Ir at 2.52, 1 Ir at 2.55, 1 Ir at 2.78, 1 Y at 2.79 Å", "place": "in the place of the atom that it pushed out", "adatom's_Bader_charge_e": 1.67, "adatom's_Hirshfeld_moment_muB": 0.0, "change_in_the_work_function_eV": -0.43, "atoms_around_the_adatom_A": "Y 0.00 0.00 0.00; Ir 1.84 -2.01 0.64; Ir -2.74 -0.05 -0.69; Ir -1.26 1.84 -1.85; Ir -1.27 -1.94 -1.85; Ir 2.91 -0.10 -0.61; Ir 1.48 1.82 -1.83; Ir 1.46 -1.94 -1.89; Ir 0.11 -0.05 -3.23; Ir 0.12 3.74 -0.67; Ir 0.11 -3.80 -0.61; Ir -2.58 -0.05 -3.28"}}, "clean_surface": {"work_function_eV": {"PBEsol": 5.07, "r²SCAN+rVV10": 5.05, "RPBE": 4.83}, "top_layer's_d_band_centre_from_the_Fermi_level_eV": {"PBEsol": {"Ir": -2.09}}, "largest_Hirshfeld_moment_of_an_atom_muB": {"PBEsol": 0.0, "r²SCAN+rVV10": 0.41, "RPBE": 0.0}}, "free_atom": {"moment_muB": {"PBEsol": 1.0, "r²SCAN+rVV10": 1.0, "RPBE": 1.0}}, "notes_on_the_results": {"doubts": ["For the lowest site, saddle of the hop in the easiest direction, saddle of the hop in another direction, saddle of the exchange and clean slab, the program warned in r²SCAN+rVV10 that it couldn't confirm the electronic state as the lowest.", "The clean slab is magnetic in r²SCAN+rVV10 (up to 0.41 μB on an atom), but not in PBEsol and RPBE. That magnetism may be an error of the functional, which its values then carry."]}, "run_times": ["r²SCAN+rVV10 relaxation of a bulk metal in the DFT code (1 atoms): 12 s on 8 vCPUs (AMD EPYC).", "r²SCAN+rVV10 relaxation of a clean slab (84 atoms): 2,723 s on 16 vCPUs (AMD EPYC).", "PBEsol relaxation of a bulk metal in the DFT code (1 atoms): 8 s on 8 vCPUs (AMD EPYC).", "PBEsol relaxation of a clean slab, 2 runs (84 atoms): 101 to 340 s each on 16 vCPUs (AMD EPYC).", "search for sites and paths on the learned potential PET-MAD-S v1.6.0 (85 atoms): 200 s on 8 vCPUs (AMD EPYC).", "PBEsol single points that steer the search in the DFT code, 6 runs (85 atoms): 10 to 36 s each on one H100.", "search for sites and paths on the learned potential PET-MAD-S v1.6.0, corrected to the DFT points so far, 3 runs (85 atoms): 189 to 341 s each on 8 vCPUs (Intel Xeon).", "PBEsol points that settle a minimum, and its search for lower states, in the DFT code, 2 runs (85 atoms): 41 to 51 s each on one H100.", "PBEsol points that settle a saddle, and its search for lower states, in the DFT code, 3 runs (85 atoms): 38 to 45 s each on one H100.", "PBEsol single point of a clean slab, with the search for lower states, in the DFT code (84 atoms): 331 s on 16 vCPUs (AMD EPYC).", "PBEsol states of a free atom in the DFT code (1 atoms): 35 s on 8 vCPUs (Intel Xeon).", "PBEsol single points for the adatom's vibrations in the DFT code, 3 runs (85 atoms): 22 to 26 s each on one H100.", "r²SCAN+rVV10 single point of a clean slab, with the search for lower states, in the DFT code (84 atoms): 2,561 s on 16 vCPUs (AMD EPYC).", "r²SCAN+rVV10 states of a free atom in the DFT code (1 atoms): 90 s on 8 vCPUs (AMD EPYC).", "r²SCAN+rVV10 points that settle a minimum, and its search for lower states, in the DFT code (85 atoms): 121 s on one H100.", "r²SCAN+rVV10 points that settle a saddle, and its search for lower states, in the DFT code, 3 runs (85 atoms): 125 to 289 s each on one H100.", "RPBE relaxation of a bulk metal in the DFT code (1 atoms): 9 s on 8 vCPUs (AMD EPYC).", "RPBE relaxation of a clean slab, 2 runs (84 atoms): 121 to 388 s each on 16 vCPUs (AMD EPYC).", "RPBE single point of a clean slab, with the search for lower states, in the DFT code (84 atoms): 353 s on 16 vCPUs (AMD EPYC).", "RPBE states of a free atom in the DFT code (1 atoms): 20 s on 8 vCPUs (AMD EPYC).", "RPBE points that settle a minimum, and its search for lower states, in the DFT code (85 atoms): 36 s on one H100.", "RPBE points that settle a saddle, and its search for lower states, in the DFT code, 3 runs (85 atoms): 36 to 53 s each on one H100."]}